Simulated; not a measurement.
{"formula": "BaSrGa4O8", "space_group": "Imm2", "property": "Seebeck coefficient against doping and temperature", "of": {"carriers": "holes"}, "method": {"name": "Boltzmann equation at a constant relaxation time, on r²SCAN's bands with spin–orbit coupling", "program": "The DFT code and BoltzTraP2 26.3.1", "known_error": "In our only tests with gaps over 1 eV in r²SCAN, on three oxides and TiCoSb, whose gaps reach 2.2 eV, it fell short of all 14 measured coefficients, typically by a third."}, "notes": ["BoltzTraP2 interpolated the bands from 106 k-points that symmetry leaves distinct, and misses further points near the edges by about 2 meV.", "Each mass is that of one parabolic band with as many holes and the same conductivity or Seebeck coefficient.", "The values without an axis are for grains of all orientations side by side.", "While one sign of carrier conducts, the coefficient depends on how the relaxation time changes with energy, and not on its length. The second set of values has scattering in proportion to the density of states, which in doped crystals missed measurements by more, nearly always falling short, and sometimes had the wrong sign.", "Doping only moves the Fermi level in the static crystal's bands, which is crude at 10²¹ per cm³. Phonon drag and polarons are left out, and whether the crystal can be so doped or so heated isn't calculated.", "The remaining notes are on the crystal's structure and ground state.", "The gap in r²SCAN is typically 20 to 30% too narrow, by our tests."], "caution": "Some of these results are doubtful; see the notes after them.", "values": {"net_doping_per_cm3": [1e+18, 1e+19, 1e+20, 1e+21], "seebeck_coefficient_microvolt_per_K": {"300 K": [739, 542, 347, 175], "600 K": [845, 647, 449, 254], "900 K": [889, 691, 493, 296]}, "seebeck_coefficient_with_scattering_by_density_of_states_microvolt_per_K": {"300 K": [636, 438, 242, 62], "600 K": [761, 562, 365, 172], "900 K": [827, 629, 431, 236]}, "seebeck_coefficient_by_axis_microvolt_per_K": {"a": {"300 K": [696, 498, 303, 132], "600 K": [818, 620, 422, 230], "900 K": [872, 674, 476, 280]}, "b": {"300 K": [794, 596, 399, 215], "600 K": [870, 672, 474, 277], "900 K": [908, 710, 512, 314]}, "c": {"300 K": [790, 592, 396, 209], "600 K": [859, 661, 463, 265], "900 K": [893, 695, 496, 298]}}, "conductivity_over_relaxation_time_1e18_per_ohm_m_s": {"300 K": [0.0046, 0.045, 0.44, 3.4], "600 K": [0.002, 0.02, 0.2, 1.9], "900 K": [0.0014, 0.014, 0.14, 1.3]}, "conductivity_over_relaxation_time_by_axis_1e18_per_ohm_m_s": {"a": {"300 K": [0.0075, 0.075, 0.71, 4.6], "600 K": [0.0025, 0.025, 0.25, 2.2], "900 K": [0.0015, 0.015, 0.15, 1.4]}, "b": {"300 K": [0.0023, 0.023, 0.23, 2.1], "600 K": [0.0014, 0.014, 0.14, 1.3], "900 K": [0.0011, 0.011, 0.11, 1.0]}, "c": {"300 K": [0.0039, 0.039, 0.38, 3.5], "600 K": [0.0022, 0.022, 0.22, 2.1], "900 K": [0.0016, 0.016, 0.16, 1.5]}}, "fermi_level_below_the_valence_band_top_eV": {"300 K": [-0.16, -0.1, -0.04, 0.03], "600 K": [-0.41, -0.29, -0.17, -0.04], "900 K": [-0.66, -0.49, -0.31, -0.12]}, "conductivity_mass_in_electron_masses": {"300 K": [6.2, 6.2, 6.4, 8.2], "600 K": [14, 14, 14, 15], "900 K": [20, 20, 20, 21]}, "seebeck_mass_in_electron_masses": {"300 K": [6.7, 6.7, 6.9, 7.7], "600 K": [7.6, 7.6, 7.6, 7.6], "900 K": [7.1, 7.2, 7.2, 7.1]}, "highest_power_factor_over_relaxation_time_1e10_W_per_m_K2_s": {"300 K": 11, "600 K": 12, "900 K": 12}, "doping_at_that_power_factor_per_cm3": {"300 K": 1e+21, "600 K": 1e+21, "900 K": 1e+21}, "seebeck_coefficient_at_that_power_factor_microvolt_per_K": {"300 K": 175, "600 K": 254, "900 K": 296}, "gap_of_these_bands_eV": 3.86}, "structure": {"cell": {"a": 8.446, "b": 9.281, "c": 5.239}, "sites": [["Ba", "2a", 0, 0, 0], ["Sr", "2b", 0, 0.5, 0.4354], ["Ga", "8e", 0.2068, 0.3324, 0.9613], ["O", "4c", 0.2026, 0, 0.5822], ["O", "4d", 0, 0.3223, 0.0701], ["O", "8e", 0.2131, 0.3319, 0.6098]], "relaxed_in": "r²SCAN", "starting_structure": "a calculated one, made by putting other elements into a structure from the Materials Project or the Crystallography Open Database and relaxing it with the learned potential PET-OMat"}, "ground_state": {"method": "r²SCAN", "program": "dft", "energy_above_hull_meV_per_atom": 0, "magnetic_order": "none"}, "notes_on_the_results": {"notes": ["The holes are so heavy that they may hop rather than move in bands, which the calculation assumes.", "The bands have a gap of 3.86 eV, against a gap of 3.86 eV without spin–orbit coupling.", "Within 0.3 eV of their top, the valence bands have maxima at Γ (one valley), at a point near k = (0.3, 0.39, 0.5) (2 valleys, in one spin–orbit branch, 0.05 eV lower), at Γ (one valley, 0.05 eV lower), at a point near k = (0.27, 0.49, 0.5) (4 valleys, in one spin–orbit branch, 0.06 eV lower) and further off at other points. Here k is in the reciprocal axes of the conventional cell. Valleys with a barrier of under 15 meV between them count as one. Where the coupling parts the spins, a valley that is named for a point may lie beside it.", "The highest power factor is sought among the dopings of 10¹⁷ to 10²¹ per cm³ that give the coefficient the carriers' own sign, and leave the Fermi level within 0.5 eV of the gap. At 300, 600 and 900 K it is still rising at one of those limits."]}, "run_times": {"this_property": ["r²SCAN+SOC single point with band energies, 3 runs (14 atoms, 45 k-points): from 17 s (bands at 29 k-points) to 30 s (bands at 63 k-points) on 16 vCPUs (AMD EPYC), summing to 68 s.", "BoltzTraP2, band interpolation and Boltzmann transport (14 atoms, 26 bands, 106 irreducible k-points): 6 s on 4 vCPUs (AMD EPYC).", "BoltzTraP2, band interpolation and search for valleys (14 atoms, 26 bands, 106 irreducible k-points): 3 s on 4 vCPUs (AMD EPYC).", "Together these used 19 vCPU-minutes."]}}